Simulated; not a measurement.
{"material": "β-Al₀.₂₅Ga₁.₇₅O₃/β-Al₁.₂₅In₀.₅Ga₀.₂₅O₃ on β-Ga₂O₃(−201)", "family": "junctions of β-Ga₂O₃'s alloys", "design": {"substrate": "beta-Ga2O3", "face": "-201", "first": "beta-Al0.25Ga1.75O3", "second": "beta-Al1.25In0.5Ga0.25O3"}, "junction": "β-Al₀.₂₅Ga₁.₇₅O₃/β-Al₁.₂₅In₀.₅Ga₀.₂₅O₃ on β-Ga₂O₃(−201)", "structure": "β-gallia", "substrate": "β-Ga₂O₃", "face": "(−201)", "method": {"program": "dft", "version": "0.2.0 for most permittivities and relaxations of superlattices", "settings": "PAW at 520 eV. Each layer is relaxed in r²SCAN as a strained bulk crystal. Its band edges are those of a dielectric-dependent hybrid, which is PBE0 with its share of exact exchange set once to the inverse of the layer's electronic permittivity in r²SCAN. r²SCAN adds the shifts from a finer k-mesh and from spin–orbit coupling. The potentials at the atoms of an r²SCAN superlattice line up the two layers, whose middles are held while the interfaces relax, and the barriers are the mean of its two interfaces'."}, "check_against_measurements": {"summary": "The barrier for electrons was compared with 10 measured junctions of β-(Al,Ga)₂O₃ on β-Ga₂O₃ (Bhuiyan et al., 2020, 2021 and 2023; Wakabayashi et al., 2018), each a valence offset from photoemission plus measured gaps, with up to 52% Al, which was rounded to eighths. Its mean error was 0.07 eV in a value and 0.12 eV in a change between two junctions, but nine of the ten come from one laboratory and are uncertain by 0.15 to 0.2 eV, and four are on (100), which isn't offered here since its calculated value depends by up to 0.2 eV on where the alloy's cell is cut. The barrier for holes, on which the type of alignment rests, failed its check, and the face's effect, alloys with In or more Al, other substrates and the gaps are unchecked.", "properties": {"barrier for electrons": {"bar": "met", "least_change_taken_as_resolved": "0.2 eV"}}, "failed": {"barrier for holes": "an error in a change of 0.133 eV, against a bar of 0.06 and 0.125 for predicting no change"}}, "warnings": "An alloy is one small ordered cell, the interfaces are undoped, and the atoms don't vibrate. Whether a layer could be grown, or would relax its strain, separate or take another structure, is untested.", "definitions": "The barrier for electrons is the second layer's conduction edge less the first's, and that for holes is the first's valence edge less the second's. Of the four methods, the last is the result, and the only one that the check against measurements speaks of. The substrate only sets the lattice in the plane. Strain is positive under tension, against a lattice that in an alloy is interpolated linearly between calculated ones.", "barriers_from_the_first_layer_into_the_second_eV": {"r²SCAN": {"electrons": 0.455, "holes": -0.345}, "HSE06": {"electrons": 0.365, "holes": -0.322}, "dielectric-dependent hybrid": {"electrons": 0.459, "holes": -0.121}, "that hybrid with spin–orbit coupling": {"electrons": 0.459, "holes": -0.12}}, "calculated_alignment": "staggered (type II)", "layers": [{"material": "β-Al₀.₂₅Ga₁.₇₅O₃", "is_an_ordered_model_of_an_alloy": true, "strains_along_the_cell_vectors_in_the_plane_percent": [0.47, 0.53], "principal_strains_in_the_plane_percent": [0.47, 0.53], "strain_along_the_growth_percent": -0.39, "mean_bonds_A": {"Al–O": 1.949, "Ga–O": 1.999, "Ga–O in tetrahedra": 1.846}, "electronic_permittivity_r2scan": 3.67, "share_of_exact_exchange": 0.272, "orbitals_of_the_edges_r2scan": {"valence": {"O 2p": 0.984, "Ga 3d": 0.011}, "conduction": {"O 2s": 0.313, "O 2p": 0.026, "Al 3s": 0.04, "Ga 4s": 0.609, "Ga 4p": 0.011}}, "gap_eV": {"r²SCAN": 3.155, "HSE06": 4.294, "dielectric-dependent hybrid": 5.246, "that hybrid with spin–orbit coupling": 5.247}, "structure_before_relaxing_A": {"symbols": ["O", "O", "O", "O", "O", "O", "O", "O", "O", "O", "O", "O", "Al", "Ga", "Ga", "Ga", "Ga", "Ga", "Ga", "Ga"], "cell": [[14.736743, 0.0, 0.0], [0.0, 3.039, 0.0], [3.402257, 0.0, 4.657351]], "positions": [[3.287746, 0.0, 1.010645], [10.656118, 1.5195, 1.010645], [13.053677, 0.0, 1.024617], [5.685306, 1.5195, 1.024617], [8.211023, 0.0, 1.234198], [15.579395, 1.5195, 1.234198], [9.927978, 0.0, 3.423153], [2.559606, 1.5195, 3.423153], [5.085323, 0.0, 3.632734], [12.453695, 1.5195, 3.632734], [14.851254, 0.0, 3.646706], [7.482883, 1.5195, 3.646706], [5.030906, 0.0, 0.027944], [12.399278, 1.5195, 0.027944], [13.108094, 0.0, 4.629407], [5.739723, 1.5195, 4.629407], [14.720306, 0.0, 1.79308], [7.351934, 1.5195, 1.79308], [3.418695, 0.0, 2.864271], [10.787067, 1.5195, 2.864271]]}, "structure_after_relaxing_A": {"symbols": ["O", "O", "O", "O", "O", "O", "O", "O", "O", "O", "O", "O", "Al", "Ga", "Ga", "Ga", "Ga", "Ga", "Ga", "Ga"], "cell": [[14.736743, 0.0, 0.0], [0.0, 3.039, 0.0], [3.432962, 0.0, 4.652883]], "positions": [[3.368711, 0.0, 0.991434], [10.654506, 1.5195, 1.024085], [13.08203, 0.0, 1.016661], [5.683119, 1.5195, 0.95898], [8.193188, -0.0, 1.232656], [15.615507, 1.5195, 1.220274], [9.892253, -0.0, 3.465422], [2.59702, 1.5195, 3.422], [5.134823, 0.0, 3.61963], [12.437249, 1.5195, 3.636368], [14.863628, -0.0, 3.646356], [7.541167, 1.5195, 3.656634], [5.032664, 0.0, 0.010195], [12.402279, 1.5195, 0.020639], [13.109894, -0.0, 4.644942], [5.801501, 1.5195, 4.635885], [14.74413, 0.0, 1.785835], [7.320147, 1.5195, 1.794078], [3.464988, 0.0, 2.856293], [10.758251, 1.5195, 2.89046]]}}, {"material": "β-Al₁.₂₅In₀.₅Ga₀.₂₅O₃", "is_an_ordered_model_of_an_alloy": true, "strains_along_the_cell_vectors_in_the_plane_percent": [-1.17, -0.43], "principal_strains_in_the_plane_percent": [-1.17, -0.43], "strain_along_the_growth_percent": 1.04, "mean_bonds_A": {"In–O": 2.131, "Al–O": 1.967, "Al–O in tetrahedra": 1.781, "Ga–O in tetrahedra": 1.821}, "electronic_permittivity_r2scan": 3.32, "share_of_exact_exchange": 0.301, "orbitals_of_the_edges_r2scan": {"valence": {"O 2p": 0.97, "Al 3p": 0.019}, "conduction": {"O 2s": 0.272, "O 2p": 0.119, "In 5s": 0.265, "In 5p": 0.023, "Al 3s": 0.17, "Al 3p": 0.009, "Ga 4s": 0.141}}, "gap_eV": {"r²SCAN": 3.265, "HSE06": 4.337, "dielectric-dependent hybrid": 5.584, "that hybrid with spin–orbit coupling": 5.586}, "structure_before_relaxing_A": {"symbols": ["O", "O", "O", "O", "O", "O", "O", "O", "O", "O", "O", "O", "In", "Al", "In", "Al", "Al", "Al", "Al", "Ga"], "cell": [[14.736743, 0.0, 0.0], [0.0, 3.039, 0.0], [3.444544, 0.0, 4.696088]], "positions": [[3.296923, 0.0, 1.019051], [10.665294, 1.5195, 1.019051], [13.062981, 0.0, 1.033139], [5.694609, 1.5195, 1.033139], [8.222229, 0.0, 1.244463], [15.590601, 1.5195, 1.244463], [9.959059, 0.0, 3.451625], [2.590687, 1.5195, 3.451625], [5.118307, 0.0, 3.662949], [12.486679, 1.5195, 3.662949], [14.884365, 0.0, 3.677037], [7.515993, 1.5195, 3.677037], [5.03116, 0.0, 0.028177], [12.399532, 1.5195, 0.028177], [13.150128, 0.0, 4.667912], [5.781756, 1.5195, 4.667912], [14.736586, 0.0, 1.807994], [7.368214, 1.5195, 1.807994], [3.444702, 0.0, 2.888094], [10.813073, 1.5195, 2.888094]]}, "structure_after_relaxing_A": {"symbols": ["O", "O", "O", "O", "O", "O", "O", "O", "O", "O", "O", "O", "In", "Al", "In", "Al", "Al", "Al", "Al", "Ga"], "cell": [[14.736743, 0.0, 0.0], [0.0, 3.039, 0.0], [3.430184, 0.0, 4.722011]], "positions": [[3.095505, 0.0, 1.123852], [10.918513, 1.5195, 0.992633], [13.229359, -0.0, 0.895846], [5.720578, 1.5195, 1.208305], [8.084279, 0.0, 1.398273], [15.520589, 1.5195, 1.27329], [10.021663, -0.0, 3.37841], [2.645405, 1.5195, 3.436139], [4.931233, 0.0, 3.813893], [12.537197, 1.5195, 3.503108], [15.072173, -0.0, 3.593595], [7.247699, 1.5195, 3.686165], [4.952433, 0.0, 0.028841], [12.579354, 1.5195, -0.063637], [13.196199, 0.0, 4.73338], [5.581914, 1.5195, 4.759197], [14.77426, -0.0, 1.795963], [7.295147, 1.5195, 1.911477], [3.383187, 0.0, 2.924111], [10.882584, 1.5195, 2.827267]]}}], "superlattice": {"thicknesses_A": {"β-Al₀.₂₅Ga₁.₇₅O₃": 14.0, "β-Al₁.₂₅In₀.₅Ga₀.₂₅O₃": 14.2}, "atoms_held": [1, 4, 7, 10, 13, 16, 19, 22, 25, 28, 31, 34, 37, 40, 43, 46, 49, 52, 55, 58, 61, 64, 67, 70, 73, 76, 79, 82, 85, 88, 91, 94, 97, 100, 103, 106, 109, 112, 115, 118], "structure_before_relaxing_A": {"symbols": ["O", "O", "O", "O", "O", "O", "O", "O", "O", "O", "O", "O", "O", "O", "O", "O", "O", "O", "O", "O", "O", "O", "O", "O", "O", "O", "O", "O", "O", "O", "O", "O", "O", "O", "O", "O", "Al", "Al", "Al", "Ga", "Ga", "Ga", "Ga", "Ga", "Ga", "Ga", "Ga", "Ga", "Ga", "Ga", "Ga", "Ga", "Ga", "Ga", "Ga", "Ga", "Ga", "Ga", "Ga", "Ga", "O", "O", "O", "O", "O", "O", "O", "O", "O", "O", "O", "O", "O", "O", "O", "O", "O", "O", "O", "O", "O", "O", "O", "O", "O", "O", "O", "O", "O", "O", "O", "O", "O", "O", "O", "O", "In", "In", "In", "Al", "Al", "Al", "In", "In", "In", "Al", "Al", "Al", "Al", "Al", "Al", "Al", "Al", "Al", "Al", "Al", "Al", "Ga", "Ga", "Ga"], "cell": [[14.736743, 0.0, 0.0], [0.0, 3.039, 0.0], [5.852695, 0.0, 28.124682]], "positions": [[3.368711, 0.0, 0.991434], [6.801673, 0.0, 5.644317], [10.234635, 0.0, 10.2972], [10.654506, 1.5195, 1.024085], [14.087468, 1.5195, 5.676968], [2.783687, 1.5195, 10.329851], [13.08203, 0.0, 1.016661], [1.778249, 0.0, 5.669544], [5.211211, 0.0, 10.322427], [5.683119, 1.5195, 0.95898], [9.116081, 1.5195, 5.611863], [12.549043, 1.5195, 10.264746], [8.193188, 0.0, 1.232656], [11.62615, 0.0, 5.885539], [15.059112, 0.0, 10.538422], [0.878764, 1.5195, 1.220274], [4.311726, 1.5195, 5.873157], [7.744688, 1.5195, 10.52604], [9.892253, 0.0, 3.465422], [13.325215, 0.0, 8.118305], [16.758177, 0.0, 12.771188], [2.59702, 1.5195, 3.422], [6.029982, 1.5195, 8.074883], [9.462944, 1.5195, 12.727766], [5.134823, 0.0, 3.61963], [8.567785, 0.0, 8.272513], [12.000747, 0.0, 12.925396], [12.437249, 1.5195, 3.636368], [15.870211, 1.5195, 8.289251], [4.56643, 1.5195, 12.942134], [14.863628, 0.0, 3.646356], [3.559847, 0.0, 8.299239], [6.992809, 0.0, 12.952122], [7.541167, 1.5195, 3.656634], [10.974129, 1.5195, 8.309517], [14.407091, 1.5195, 12.9624], [5.032664, 0.0, 0.010195], [8.465626, 0.0, 4.663078], [11.898588, 0.0, 9.315961], [12.402279, 1.5195, 0.020639], [1.098498, 1.5195, 4.673522], [4.53146, 1.5195, 9.326405], [13.109894, 0.0, 4.644942], [16.542856, 0.0, 9.297825], [5.239075, 0.0, 13.950708], [5.801501, 1.5195, 4.635885], [9.234463, 1.5195, 9.288768], [12.667425, 1.5195, 13.941651], [14.74413, 0.0, 1.785835], [3.440349, 0.0, 6.438718], [6.873311, 0.0, 11.091601], [7.320147, 1.5195, 1.794078], [10.753109, 1.5195, 6.446961], [14.186071, 1.5195, 11.099844], [3.464988, 0.0, 2.856293], [6.89795, 0.0, 7.509176], [10.330912, 0.0, 12.162059], [10.758251, 1.5195, 2.89046], [14.191213, 1.5195, 7.543343], [2.887432, 1.5195, 12.196226], [13.394391, 0.0, 15.082501], [16.824575, 0.0, 19.804512], [5.518016, 0.0, 24.526523], [6.480656, 1.5195, 14.951282], [9.91084, 1.5195, 19.673293], [13.341024, 1.5195, 24.395304], [8.791502, 0.0, 14.854495], [12.221686, 0.0, 19.576506], [15.65187, 0.0, 24.298517], [16.019464, 1.5195, 15.166954], [4.712905, 1.5195, 19.888965], [8.143089, 1.5195, 24.610976], [3.646422, 0.0, 15.356922], [7.076606, 0.0, 20.078933], [10.50679, 0.0, 24.800944], [11.082732, 1.5195, 15.231939], [14.512916, 1.5195, 19.95395], [17.9431, 1.5195, 24.675961], [5.583806, 0.0, 17.337059], [9.01399, 0.0, 22.05907], [12.444174, 0.0, 26.781081], [12.944291, 1.5195, 17.394788], [16.374475, 1.5195, 22.116799], [19.804659, 1.5195, 26.83881], [15.230119, 0.0, 17.772542], [18.660303, 0.0, 22.494553], [7.353744, 0.0, 27.216564], [8.09934, 1.5195, 17.461757], [11.529524, 1.5195, 22.183768], [14.959708, 1.5195, 26.905779], [10.634316, 0.0, 17.552244], [14.0645, 0.0, 22.274255], [17.494684, 0.0, 26.996266], [17.546585, 1.5195, 17.644814], [6.240026, 1.5195, 22.366825], [9.67021, 1.5195, 27.088836], [15.251319, 0.0, 13.98749], [3.94476, 0.0, 18.709501], [7.374944, 0.0, 23.431512], [8.141497, 1.5195, 13.895012], [11.571681, 1.5195, 18.617023], [15.001865, 1.5195, 23.339034], [8.758342, 0.0, 18.692029], [12.188526, 0.0, 23.41404], [9.766015, 0.0, 0.011369], [15.8808, 1.5195, 18.717846], [19.310984, 1.5195, 23.439857], [2.15173, 1.5195, 0.037186], [10.336403, 0.0, 15.754612], [13.766587, 0.0, 20.476623], [17.196771, 0.0, 25.198634], [17.594033, 1.5195, 15.870126], [6.287474, 1.5195, 20.592137], [9.717658, 1.5195, 25.314148], [13.682073, 0.0, 16.88276], [17.112257, 0.0, 21.604771], [5.805698, 0.0, 26.326782], [6.444727, 1.5195, 16.785916], [9.874911, 1.5195, 21.507927], [13.305095, 1.5195, 26.229938]]}, "structure_after_relaxing_A": {"symbols": ["O", "O", "O", "O", "O", "O", "O", "O", "O", "O", "O", "O", "O", "O", "O", "O", "O", "O", "O", "O", "O", "O", "O", "O", "O", "O", "O", "O", "O", "O", "O", "O", "O", "O", "O", "O", "Al", "Al", "Al", "Ga", "Ga", "Ga", "Ga", "Ga", "Ga", "Ga", "Ga", "Ga", "Ga", "Ga", "Ga", "Ga", "Ga", "Ga", "Ga", "Ga", "Ga", "Ga", "Ga", "Ga", "O", "O", "O", "O", "O", "O", "O", "O", "O", "O", "O", "O", "O", "O", "O", "O", "O", "O", "O", "O", "O", "O", "O", "O", "O", "O", "O", "O", "O", "O", "O", "O", "O", "O", "O", "O", "In", "In", "In", "Al", "Al", "Al", "In", "In", "In", "Al", "Al", "Al", "Al", "Al", "Al", "Al", "Al", "Al", "Al", "Al", "Al", "Ga", "Ga", "Ga"], "cell": [[14.736743, 0.0, 0.0], [0.0, 3.039, 0.0], [5.852695, 0.0, 28.124682]], "positions": [[3.265043, 0.0, 0.929224], [6.801673, 0.0, 5.644317], [10.225381, 0.0, 10.307239], [10.803594, 1.5195, 1.062172], [14.087468, 1.5195, 5.676968], [2.805297, 1.5195, 10.280616], [13.167369, 0.0, 0.93028], [1.778249, 0.0, 5.669544], [5.205427, 0.0, 10.35248], [5.562835, 1.5195, 0.922923], [9.116081, 1.5195, 5.611863], [12.532673, 1.5195, 10.251579], [8.006843, 0.0, 1.274602], [11.62615, 0.0, 5.885539], [15.067517, 0.0, 10.566278], [0.940924, 1.5195, 1.206462], [4.311726, 1.5195, 5.873157], [7.726282, 1.5195, 10.507058], [9.883803, 0.0, 3.44234], [13.325215, 0.0, 8.118305], [16.970494, 0.0, 12.676051], [2.612044, 1.5195, 3.423621], [6.029982, 1.5195, 8.074883], [9.390006, 1.5195, 12.724801], [5.132464, 0.0, 3.580717], [8.567785, 0.0, 8.272513], [11.889084, 0.0, 13.027445], [12.456366, 1.5195, 3.652714], [15.870211, 1.5195, 8.289251], [4.674889, 1.5195, 12.97891], [14.873283, 0.0, 3.632647], [3.559847, 0.0, 8.299239], [7.080576, 0.0, 12.980162], [7.523014, 1.5195, 3.678635], [10.974129, 1.5195, 8.309517], [14.217836, 1.5195, 12.939408], [4.918413, 0.0, -0.021914], [8.465626, 0.0, 4.663078], [11.883816, 0.0, 9.313079], [12.51388, 1.5195, -0.086067], [1.098498, 1.5195, 4.673522], [4.545209, 1.5195, 9.31156], [13.128332, 0.0, 4.649403], [16.542856, 0.0, 9.297825], [5.323309, 0.0, 13.978107], [5.787374, 1.5195, 4.637537], [9.234463, 1.5195, 9.288768], [12.520325, 1.5195, 14.063845], [14.799478, 0.0, 1.75592], [3.440349, 0.0, 6.438718], [6.885271, 0.0, 11.127292], [7.154016, 1.5195, 1.843033], [10.753109, 1.5195, 6.446961], [14.157666, 1.5195, 11.081749], [3.446439, 0.0, 2.797762], [6.89795, 0.0, 7.509176], [10.269661, 0.0, 12.18457], [10.787552, 1.5195, 2.919811], [14.191213, 1.5195, 7.543343], [3.065295, 1.5195, 12.113988], [13.475505, 0.0, 15.138794], [16.824575, 0.0, 19.804512], [5.519652, 0.0, 24.51348], [6.330322, 1.5195, 14.936438], [9.91084, 1.5195, 19.673293], [13.293149, 1.5195, 24.461344], [8.704256, 0.0, 14.928463], [12.221686, 0.0, 19.576506], [15.640763, 0.0, 24.282859], [16.137055, 1.5195, 15.170554], [4.712905, 1.5195, 19.888965], [8.144272, 1.5195, 24.631958], [3.817063, 0.0, 15.315359], [7.076606, 0.0, 20.078933], [10.488995, 0.0, 24.753712], [11.013082, 1.5195, 15.259134], [14.512916, 1.5195, 19.95395], [17.942825, 1.5195, 24.679048], [5.62115, 0.0, 17.397637], [9.01399, 0.0, 22.05907], [12.217534, 0.0, 26.874805], [12.947231, 1.5195, 17.405245], [16.374475, 1.5195, 22.116799], [19.864392, 1.5195, 26.824902], [15.248083, 0.0, 17.79301], [18.660303, 0.0, 22.494553], [7.44388, 0.0, 27.131236], [8.101879, 1.5195, 17.436772], [11.529524, 1.5195, 22.183768], [14.81633, 1.5195, 26.918291], [10.632406, 0.0, 17.569998], [14.0645, 0.0, 22.274255], [17.409306, 0.0, 26.967381], [17.585987, 1.5195, 17.610516], [6.240026, 1.5195, 22.366825], [9.832565, 1.5195, 27.094066], [15.339209, 0.0, 14.007329], [3.94476, 0.0, 18.709501], [7.389028, 0.0, 23.431687], [8.031146, 1.5195, 13.990802], [11.571681, 1.5195, 18.617023], [14.985706, 1.5195, 23.347395], [8.74088, 0.0, 18.691483], [12.188526, 0.0, 23.41404], [9.692808, 0.0, 0.003076], [15.900069, 1.5195, 18.720933], [19.310984, 1.5195, 23.439857], [2.286129, 1.5195, -0.07804], [10.272306, 0.0, 15.796056], [13.766587, 0.0, 20.476623], [17.178064, 0.0, 25.163792], [17.73686, 1.5195, 15.822667], [6.287474, 1.5195, 20.592137], [9.742796, 1.5195, 25.310916], [13.702901, 0.0, 16.932876], [17.112257, 0.0, 21.604771], [5.861062, 0.0, 26.294893], [6.424542, 1.5195, 16.774023], [9.874911, 1.5195, 21.507927], [13.120961, 1.5195, 26.322601]]}}, "run_times": ["r²SCAN relaxation of a strained layer in the DFT code (20 atoms): 32 s on 16 vCPUs (AMD EPYC).", "r²SCAN bands and permittivity of a strained layer in the DFT code (20 atoms): 239 s on 16 vCPUs (AMD EPYC).", "r²SCAN, HSE06, dielectric-dependent hybrid and spin–orbit levels of a strained layer in the DFT code (20 atoms): 39 s on 16 vCPUs (AMD EPYC).", "r²SCAN relaxation of a strained layer in the DFT code (20 atoms): 32 s on 16 vCPUs (AMD EPYC).", "r²SCAN bands and permittivity of a strained layer in the DFT code (20 atoms): 71 s on 16 vCPUs (Intel Xeon).", "r²SCAN, HSE06, dielectric-dependent hybrid and spin–orbit levels of a strained layer in the DFT code (20 atoms): 43 s on 16 vCPUs (AMD EPYC).", "r²SCAN relaxation of the superlattice (120 atoms): 96 s on 16 vCPUs (AMD EPYC)."]}